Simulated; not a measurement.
{"material": "amorphous Al₇₇Si₁₂B₁₁ oxynitride with 33% N", "family": "silicate glasses and oxynitrides", "design": {"base": "Al", "second": "Si", "second_percent": 12, "third": "B", "third_percent": 11, "fourth": null, "fourth_percent": 0, "nitrogen": 33}, "nominal_atomic_percent": {"Al": 32.92, "B": 4.7, "N": 18.89, "O": 38.36, "Si": 5.13}, "method": "One cell of this glass, which learned potentials quenched from the melt and DFT then relaxed. One cell's values scatter about the glass's. Springs kept the hot anions from pairing. So fast a quench leaves more disorder than a real glass has, and the composition may really crystallise or unmix. VASP then calculated the cells in r²SCAN+rVV10 at one k-point, without spin. A cell counts as relaxed if no force is over 0.15 eV/Å. A learned potential proposes how the ions follow a strain or a field, and directions in which it slides are pinned. That can leave one cell's modulus a fifth too high. The moduli are Voigt's averages, an upper bound. Neighbours are counted within 1.32 times the cation's usual distance to its three nearest anions, and their means are over the cations. The mean bond length averages each kind of bond's median. The formation energy is from the elements' crystals and molecules, whose runs had their own cutoff and k-meshes, with no correction. The electrons' responses are plain r²SCAN's. The spectrum is of independent electrons on a finer mesh, with the empty bands raised by HSE06's shift. Tauc's line is fitted where α is 30,000 to 200,000 per cm, and no gap is given where it ends well below the cells' lowest transitions. The index is at 633 nm, from ε∞ in a finite field, with that spectrum's dispersion.", "check_against_measurements": {"summary": "Against measurements on dense films and bulk glasses of oxides and oxynitrides, this method's mean error, and its root-mean-square error in a change, were: density 1% low and 5% (45 cases); Young's modulus 18% low and 21% (29 cases); index 1% high and 3% (34 cases); dielectric constant κ 3% low and 37% (76 cases); Tauc gap 13% low and 23% (31 cases, and 1 with no value). Over amorphous materials of all sorts, they were 1% high and 2% for 50 bond lengths, and 1% high and 13% for 53 coordination numbers. No formation energy or thermal conductivity was compared.", "properties": {"density": {"bar": "met", "least_change_taken_as_resolved": "12%"}, "Young's modulus": {"bar": "missed, with an error in a change of 21% (23% among films), against a bar of 11% and 64% for predicting no change", "least_change_taken_as_resolved": "26%"}, "refractive index": {"bar": "missed, with an error in a change of 4.1% among films, against a bar of 3.5% and 19% for predicting no change", "least_change_taken_as_resolved": "7%"}, "dielectric constant κ": {"bar": "missed, with an error in a change of 37% (45% among films), against a bar of 15% and 90% for predicting no change", "least_change_taken_as_resolved": "57%"}, "Tauc gap": {"bar": "missed, with an error in a change of 23%, against a bar of 9% and 39% for predicting no change", "least_change_taken_as_resolved": "26%"}, "mean bond length": {"bar": "missed, with an error in a change of 2.7% among films, against a bar of 2% and 22% for predicting no change", "least_change_taken_as_resolved": "4%"}, "mean coordination number": {"bar": "missed, with an error in a change of 13% (15% among films), against a bar of 10% and 69% for predicting no change", "least_change_taken_as_resolved": "17%"}}}, "atoms_in_the_cell": {"Al": 32, "B": 5, "N": 19, "O": 37, "Si": 5}, "density_g_per_cm3": 3.093, "youngs_modulus_gpa": 177.936, "mean_coordination": 4.214, "mean_bond_length_angstrom": 1.793, "formation_energy_ev_per_atom": -2.419, "static_dielectric_constant": 9.547, "refractive_index": 1.817, "tauc_gap_ev": 4.654, "bulk_modulus_gpa": 141.106, "shear_modulus_gpa": 68.976, "electronic_dielectric_constant": 3.23, "hse06_gap_between_levels_at_gamma_ev": 4.434, "failures": [], "structure_from_the_learned_potential": {"cubic_cell_side_angstrom": 10.097, "positions_angstrom": {"Al": [[0.348, 0.937, 0.364], [3.609, 0.203, 6.366], [10.002, 2.482, 3.224], [6.666, 6.088, 6.186], [4.438, 8.186, 9.67], [5.111, 0.906, 8.926], [5.944, 9.098, 1.461], [8.35, 3.778, 5.23], [8.242, 8.2, 3.548], [7.972, 0.289, 8.201], [0.43, 7.31, 9.683], [5.243, 4.93, 8.546], [5.546, 0.942, 4.568], [4.591, 6.272, 2.214], [1.882, 9.051, 1.826], [5.441, 4.105, 4.058], [5.216, 1.801, 2.01], [7.823, 0.803, 2.38], [8.03, 2.319, 9.928], [2.672, 2.747, 5.058], [6.795, 4.079, 1.262], [2.491, 5.628, 8.684], [8.329, 0.797, 5.442], [3.777, 3.597, 0.462], [5.22, 7.902, 4.915], [3.481, 5.873, 5.406], [0.769, 4.509, 6.713], [8.682, 8.705, 0.518], [2.279, 9.269, 8.477], [9.925, 4.297, 9.759], [8.397, 6.122, 8.309], [0.483, 1.72, 7.824]], "B": [[2.92, 2.678, 7.914], [3.155, 0.597, 0.576], [1.578, 7.062, 6.864], [2.389, 2.107, 2.393], [4.312, 7.385, 7.531]], "N": [[1.706, 2.857, 6.827], [9.91, 2.492, 9.511], [7.698, 9.033, 1.982], [9.29, 9.116, 5.07], [6.804, 1.706, 8.588], [3.071, 9.326, 0.189], [1.41, 7.609, 8.178], [1.657, 2.491, 3.532], [7.012, 7.635, 4.842], [2.047, 1.07, 1.382], [8.735, 7.288, 9.575], [4.166, 6.517, 8.761], [3.935, 8.765, 7.697], [4.851, 6.748, 6.326], [1.093, 5.634, 0.214], [3.017, 3.792, 8.896], [2.146, 5.711, 6.758], [6.965, 2.176, 1.394], [3.641, 1.409, 7.857]], "O": [[9.156, 0.984, 7.061], [2.482, 7.378, 1.884], [8.068, 3.489, 6.925], [7.439, 9.137, 7.139], [3.797, 4.252, 4.793], [8.652, 0.23, 9.833], [1.068, 0.392, 8.835], [7.285, 0.403, 4.031], [5.405, 3.693, 7.272], [1.339, 5.372, 3.069], [4.236, 6.765, 3.891], [6.829, 4.715, 5.013], [5.764, 9.478, 9.777], [9.868, 4.818, 5.198], [5.181, 7.539, 1.191], [8.164, 4.265, 0.143], [3.88, 1.528, 5.144], [9.514, 1.276, 2.032], [1.8, 10.002, 6.131], [0.4, 8.775, 0.802], [4.279, 1.478, 0.329], [5.131, 0.131, 2.538], [9.211, 6.76, 3.261], [1.404, 7.573, 5.586], [9.847, 5.004, 8.108], [6.625, 1.589, 5.982], [5.705, 2.475, 3.624], [5.856, 4.985, 2.524], [6.737, 5.728, 7.981], [8.492, 6.742, 6.626], [9.154, 4.082, 2.931], [5.448, 4.151, 0.063], [4.844, 9.518, 5.244], [3.637, 2.782, 2.124], [3.41, 5.16, 1.417], [9.018, 2.24, 4.667], [1.436, 9.279, 3.526]], "Si": [[6.663, 2.7, 7.196], [9.904, 5.378, 3.582], [8.142, 8.215, 6.026], [0.983, 9.084, 5.044], [1.954, 5.895, 1.656]]}}, "structure_relaxed_by_dft": {"cubic_cell_side_angstrom": 10.094, "positions_angstrom": {"Al": [[0.341, 0.921, 0.36], [3.61, 0.202, 6.368], [9.996, 2.481, 3.218], [6.665, 6.1, 6.174], [4.44, 8.187, 9.66], [5.111, 0.905, 8.933], [5.936, 9.093, 1.465], [8.345, 3.787, 5.239], [8.242, 8.197, 3.541], [7.967, 0.279, 8.195], [0.425, 7.3, 9.685], [5.253, 4.935, 8.549], [5.542, 0.946, 4.571], [4.582, 6.266, 2.201], [1.885, 9.051, 1.817], [5.439, 4.107, 4.053], [5.211, 1.808, 2.013], [7.816, 0.809, 2.382], [8.037, 2.313, 9.931], [2.674, 2.753, 5.064], [6.795, 4.083, 1.254], [2.486, 5.63, 8.688], [8.326, 0.809, 5.437], [3.78, 3.582, 0.458], [5.212, 7.9, 4.899], [3.473, 5.871, 5.398], [0.765, 4.507, 6.714], [8.675, 8.7, 0.513], [2.281, 9.261, 8.485], [9.917, 4.294, 9.759], [8.391, 6.118, 8.299], [0.48, 1.714, 7.827]], "B": [[2.918, 2.677, 7.919], [3.151, 0.606, 0.572], [1.567, 7.053, 6.867], [2.386, 2.104, 2.402], [4.315, 7.382, 7.529]], "N": [[1.696, 2.85, 6.825], [9.91, 2.489, 9.508], [7.692, 9.03, 1.982], [9.287, 9.121, 5.062], [6.803, 1.703, 8.591], [3.074, 9.327, 0.201], [1.42, 7.595, 8.19], [1.656, 2.479, 3.541], [7.01, 7.631, 4.838], [2.04, 1.072, 1.383], [8.731, 7.284, 9.569], [4.174, 6.512, 8.758], [3.941, 8.766, 7.708], [4.844, 6.753, 6.315], [1.092, 5.625, 0.216], [3.007, 3.786, 8.899], [2.147, 5.705, 6.758], [6.963, 2.182, 1.395], [3.64, 1.404, 7.865]], "O": [[9.15, 0.977, 7.059], [2.489, 7.377, 1.865], [8.065, 3.491, 6.929], [7.433, 9.123, 7.137], [3.799, 4.251, 4.79], [8.65, 0.228, 9.828], [1.074, 0.385, 8.831], [7.283, 0.412, 4.029], [5.4, 3.692, 7.283], [1.356, 5.386, 3.081], [4.234, 6.756, 3.879], [6.828, 4.715, 5.011], [5.763, 9.48, 9.781], [9.865, 4.82, 5.192], [5.181, 7.536, 1.186], [8.157, 4.27, 0.136], [3.879, 1.532, 5.151], [9.508, 1.267, 2.033], [1.805, 9.989, 6.124], [0.394, 8.775, 0.803], [4.287, 1.496, 0.334], [5.127, 0.135, 2.539], [9.215, 6.763, 3.257], [1.39, 7.566, 5.585], [9.847, 5.009, 8.108], [6.622, 1.585, 5.986], [5.701, 2.475, 3.625], [5.857, 4.985, 2.517], [6.731, 5.735, 7.963], [8.497, 6.742, 6.617], [9.172, 4.085, 2.906], [5.447, 4.154, 0.063], [4.842, 9.514, 5.244], [3.634, 2.792, 2.131], [3.411, 5.155, 1.404], [9.015, 2.254, 4.667], [1.446, 9.265, 3.517]], "Si": [[6.66, 2.698, 7.202], [9.91, 5.379, 3.579], [8.143, 8.215, 6.015], [0.98, 9.078, 5.035], [1.956, 5.892, 1.651]]}}, "run_times": ["melt and quench on the learned potential PET-MAD-S 1.6 (with VASP's single points, to correct its pressure), 6 runs (96 to 103 atoms): 3,891 to 6,661 s each on 4 vCPUs (AMD EPYC, Intel Xeon).", "r²SCAN+rVV10 relaxation in VASP, 6 runs (96 to 103 atoms): 209 to 370 s each on 16 vCPUs (AMD EPYC, Intel Xeon).", "r²SCAN response to a field in VASP, 4 runs (96 to 103 atoms): 714 to 1,274 s each on 16 vCPUs (AMD EPYC).", "r²SCAN+rVV10 force constants in VASP, 4 runs (96 to 103 atoms): 377 to 816 s each on 16 vCPUs (AMD EPYC).", "r²SCAN+rVV10 elastic constants in VASP, 6 runs (96 to 103 atoms): 508 to 796 s each on 16 vCPUs (AMD EPYC).", "HSE06 levels in VASP, 4 runs (96 to 103 atoms): 74 to 107 s each on 16 vCPUs (AMD EPYC).", "r²SCAN optical spectrum in VASP, 4 runs (96 to 103 atoms): 290 to 489 s each on 16 vCPUs (AMD EPYC)."]}